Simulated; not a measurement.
{"formula": "V6Ru5Ir", "space_group": "P2/m", "property": "magnetic ground state among collinear orders", "method": {"name": "r²SCAN", "program": "dft", "known_error": "On metals of V to Ni other than oxides and halides in our tests, it told rightly whether a magnet has a net moment or is an antiferromagnet in 82 of 96, made strong magnets' net moments 14% too large on average, and gave moments to 13 of 22 that have no magnetic order. Its competing phases and elements may have used any of our builds. Put on one zero, their energies agreed within 0.13 meV per atom in nine of ten, but about one magnetic run in fifty ended in another state."}, "notes": ["The moments are spins alone, and a site's is that within a sphere whose radius is about 0.4 of its atom's shortest bond.", "A label such as V1 counts that element's sites, in the structure's order.", "The values with spin–orbit coupling rest on a further run, with no atom moved and the spins started along c. All the others leave it out.", "Plain r²SCAN's moments in the antiferromagnetic metals that we tested were about right where the measured ones are large, but 1 to 2 μB too high where those are about 2 μB or less. Plain r²SCAN also gives moments, small or large, to many metals that have no magnetic order."], "caution": "Some of these results are doubtful; see the notes after them.", "values": {"magnetic_order": "antiferromagnetic", "kind_of_order_is_decided_in_this_method": true, "net_moment_μB_per_formula_unit": 0.0, "site_moments_μB": {"V1": [0.12, -0.12], "V2": [0.67, -0.67], "Ru2": [0.07, -0.07], "Ru3": [0.07, -0.07]}, "with_spin_orbit": {"sizes_of_spin_moments_μB": {"V": {"from": 0.12, "to": 0.68}}}, "without_it_on_the_same_k_points": {"sizes_of_spin_moments_μB": {"V": {"from": 0.13, "to": 0.68}}}, "list_of_orders_from_another_structure_or_filling": [{"order": "parallel spins (0.5 to 1.2 μB on V), with some smaller moments reversed", "energy_meV_per_magnetic_atom": 0}, {"order": "spins opposed in 1/4 of the V2–V2 pairs at 2.88 Å and none at 4.35 Å (0.9 μB on only 2/3 of the V)", "energy_meV_per_magnetic_atom": 58}, {"order": "spins opposed in half of the V2–V2 pairs at 2.88 Å and none at 4.35 Å", "energy_meV_per_magnetic_atom": 71}, {"order": "spins opposed in all of the V1–V1 pairs at 2.85 Å, 3/4 of the V2–V2 pairs at 2.88 Å and none at 4.35 Å", "energy_meV_per_magnetic_atom": 79}]}, "structure": {"cell": {"a": 4.346, "b": 5.769, "c": 6.645, "beta": 103.81}, "sites": [["V", "2i", 0, 0.2469, 0], ["V", "4o", 0.369, 0.2492, 0.646], ["Ru", "1d", 0.5, 0, 0], ["Ru", "2m", 0.1124, 0, 0.3138], ["Ru", "2n", 0.1116, 0.5, 0.3125], ["Ir", "1e", 0.5, 0.5, 0]], "relaxed_in": "r²SCAN", "starting_structure": "a calculated one from the Alexandria database"}, "ground_state": {"method": "r²SCAN", "program": "dft", "energy_above_hull_meV_per_atom": 27}, "notes_on_the_results": {"notes": ["By their coarse meshes of k-points, the list's energies can be several meV off.", "The runs in the list of orders had another structure, spin state or filling of the orbitals than the ground state, so their energies don't measure the coupling of its spins.", "The crystal's relaxation began in space group Cmmm with 12 atoms in the primitive cell, and didn't keep that symmetry.", "Spins are parallel out to 2.89 Å, and opposed in all of the V2–V2 pairs at 3.33 Å and in none at 3.80 Å. The spins form alternating (101) layers, 3.2 Å apart.", "This is the lowest state found from 41 collinear starts. The list's distances and energies, per magnetic atom, are from rougher runs with fewer k-points, on one structure from earlier in the search, far from the final one. The order that ends lowest has 1/4 of V2–V2 at 2.88 Å and all at 4.35 Å opposed. With the two compared states relaxed and with the full k-points, this state lies 6.2 meV per magnetic atom below parallel spins. The atoms that count as magnetic here are 2/3 of the V.", "This order ends lower than any in the list, after a relaxation that strains the crystal by up to 4.7% and shifts atoms by up to 0.20 Å.", "Parallel spins gain 81 meV per magnetic atom when they are relaxed from this order's own structure. The comparison of the orders is with that state, on a finer k-mesh than the other final runs', on whose own mesh it lies 5.6 meV per magnetic atom above this one."]}}